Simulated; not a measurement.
{"what": "The least recoil energy that knocks O off a surface, as in sputtering and in the ion step of plasma atomic layer etching", "surface": "bare Cu(111), then modified (added O: 9 in the cell, or 13.7 per nm²)", "kick": "It's given to the O atom, along the outward normal.", "series": "Other records change the material, its ending, the modifier, its coverage, the kicked atoms or the angle.", "method": "Born–Oppenheimer molecular dynamics in plane-wave PAW DFT, with r²SCAN in VASP, a cutoff of 400 eV and no dipole correction. It has a shifted 2×2 mesh, Gaussian smearing of 0.2 eV, whose free energy it follows, and the PAW files Cu and O.", "search": "The kicked atoms are given one common velocity, and the rest start still, at 0 K. Velocity Verlet moves them on VASP's forces, with no thermostat and a time step that keeps each move under about 0.1 Å. As bonds stretch, the electrons are solved again from spin-polarised starts, and a lower state is taken. A trial near the threshold then goes back to about where that state became the lower. The energy that it still gains is added to the outward motion of the kicked atoms and their ligands. A trial ends once the leading atom has turned back, or has come clear, with whatever it carries, by 2.5 Å more than the covalent radii's sum and at least 4 Å, or by 0.8 Å less once it's over the whole slab and pulled by under 0.2 eV/Å. One that does neither in 1.6 ps or 700 steps, or that nears the slab's next image, counts as not leaving. One that is clear counts as leaving if it has energy to spare. That is its kinetic energy along the normal, less the binding that remains and the numerical drift of the total energy, of which a hot molecule, or one with atoms that weren't kicked, is charged only its rise's share. The binding comes from the slab and the fragment calculated apart, each neutral and as it stands. Kicks are tried until one that takes it off and one that doesn't lie within 6%. That assumes that a stronger kick never does less, which can fail where the atom runs into others or can take them with it. Where that seemed likely, a weaker kick was tried too.", "limits": "This is one site and one direction, and counts only the first flight. What leaves is taken to be neutral, and the electrons stay in their lowest state that was found. Their total spin is free to change, which a real flight may be too quick for, and would then cost more. There are no vibrations, which would spread the threshold, and no spin–orbit coupling, which would lower it for a heavy open-shell atom. It isn't the ion energy at which sputtering begins, since an ion passes on only part of its energy, and that has to be turned outwards.", "check_against_measurements": "Three thresholds in r²SCAN were checked against electron-beam damage. A threshold's largest part is the energy to free an atom, which was checked by 24 elements' cohesive energies, without zero-point or spin–orbit terms. In r²SCAN those are a mean of 0.36 eV (6%) off, and the differences between elements 0.51 eV (25%), of which 94% have the right sign. The three thresholds meet the marks that were set beforehand, but those differences miss theirs, of 20%, so a comparison between elemental solids is rough. Its bonds to other elements weren't checked.", "slab": "Cu₆₀O₉, over 66 Å². The slab was cut from the bulk crystal, with 5 atomic layers. The lowest 2 are held at the bulk's places. The modified layer is the lowest, in r²SCAN+rVV10 in our DFT code, of those that learned potentials proposed after 8,055 trial structures. A plasma leaves a layer that is less ordered, and often thicker. Its lattice is r²SCAN+rVV10's, from our DFT code. Its free atoms were relaxed in r²SCAN in VASP, to a largest force of 0.03 eV/Å.", "threshold_in_r²SCAN": {"eV": 6.8, "between_eV": [6.668, 7.035], "found": "where the spare energy vanishes, by interpolation", "the_O_leaves_just_above_it_as": "O", "ratio_to_the_frozen_removal_energy": 1.03}, "the_kicked_atoms": {"about": "In r²SCAN, before the kick. Bonds are judged by distance, up to 1.25 times the covalent radii's sum, but none is counted between a compound's cations, and only one for an H on a non-metal. Bader's charges scatter by about 0.1 e between like atoms.", "kicked_mass_Da": 16.0, "depth_of_the_O_under_the_highest_atom_Å": 0.0, "bonds_to_the_rest_Å": {"O–Cu": [1.81, 1.81, 1.81]}, "Bader_charges_e": {"the_kicked_O": -1.02, "mean_of_the_atoms_that_hold_it": {"Cu": 0.62}}}, "frozen_removal_energy": {"about": "The energy to take the kicked atoms far away with every atom frozen, theirs and the slab's, as single points on the r²SCAN structure. The slab and the free atoms are each neutral, and each the lowest that a few starting spins led to. The other methods start from r²SCAN's electronic states, and only rVV10 has long-range dispersion. Nothing relaxes, so it's more than a desorption energy.", "eV": {"r²SCAN": 6.58, "r²SCAN+rVV10": 6.65, "PBEsol": 7.1, "RPBE": 5.91}, "the_methods": "agree that it costs energy", "spread_eV": 1.2, "spread_%_of_r²SCAN's": 18.2, "moments_in_r²SCAN_μB": {"free O": 2, "the slab that is left": 0.0}}, "trials_in_r²SCAN": [{"kick_eV": 6.668, "outcome": "O comes clear, but would fall back", "after_fs": 122, "steps_calculated": 54, "highest_rise_Å": 2.96, "kinetic_energy_along_the_normal_eV": 0.02, "binding_that_remains_eV": 0.14, "spare_eV": -0.1, "gained_by_changes_of_spin_state_eV": 0.04, "drift_of_the_total_energy_%_of_the_kick": -0.4}, {"kick_eV": 7.035, "outcome": "O leaves", "after_fs": 80, "steps_calculated": 43, "highest_rise_Å": 2.95, "kinetic_energy_along_the_normal_eV": 0.25, "binding_that_remains_eV": 0.16, "spare_eV": 0.18, "gained_by_changes_of_spin_state_eV": 0.37, "drift_of_the_total_energy_%_of_the_kick": -1.3}, {"kick_eV": 9.509, "outcome": "O leaves", "after_fs": 45, "steps_calculated": 42, "highest_rise_Å": 3.21, "kinetic_energy_along_the_normal_eV": 2.82, "binding_that_remains_eV": 0.14, "spare_eV": 2.77, "gained_by_changes_of_spin_state_eV": 0.62, "drift_of_the_total_energy_%_of_the_kick": -0.9}], "least_energy_of_a_particle_that_could_give_the_kick": {"about": "By the kinematics of one elastic head-on collision, from the r²SCAN threshold. They hold only for one direct hit from behind the atom, as by an electron that has crossed a thin foil, and aren't thresholds for a plasma's ions.", "an_ion_eV": {"He": 10.6, "Ne": 6.89, "Ar": 8.33, "Kr": 12.6, "Xe": 17.6}, "an_electron_keV": 47.4}, "tests_of_the_method": {"The frozen removal energy in r²SCAN on a shifted 4×4 mesh": {"eV": 6.59, "difference_eV": 0.01, "difference_%": 0.2}}, "structure": {"about": "In Å, with atoms counted from 0.", "cell": [[8.721, 0.0, 0.0], [-4.36, 7.553, 0.0], [0.0, 0.0, 25.5]], "symbols": ["Cu", "Cu", "Cu", "Cu", "Cu", "Cu", "Cu", "Cu", "Cu", "Cu", "Cu", "Cu", "Cu", "Cu", "Cu", "Cu", "Cu", "Cu", "Cu", "Cu", "Cu", "Cu", "Cu", "Cu", "Cu", "Cu", "Cu", "Cu", "Cu", "Cu", "Cu", "Cu", "Cu", "Cu", "Cu", "Cu", "Cu", "Cu", "Cu", "Cu", "Cu", "Cu", "Cu", "Cu", "Cu", "Cu", "Cu", "Cu", "Cu", "Cu", "Cu", "Cu", "Cu", "Cu", "Cu", "Cu", "Cu", "Cu", "Cu", "Cu", "O", "O", "O", "O", "O", "O", "O", "O", "O"], "positions": [[-1.454, 2.518, 2.0], [-1.454, 5.035, 2.0], [-3.634, 6.294, 2.0], [0.727, 1.259, 2.0], [0.727, 3.776, 2.0], [2.907, 0.0, 2.0], [2.907, 2.518, 2.0], [2.907, 5.035, 2.0], [0.727, 6.294, 2.0], [5.087, 1.259, 2.0], [5.087, 3.776, 2.0], [7.267, 0.0, 2.0], [-0.727, 1.259, 4.056], [-0.727, 3.776, 4.056], [-2.907, 5.035, 4.056], [1.454, 0.0, 4.056], [1.454, 2.518, 4.056], [-0.727, 6.294, 4.056], [3.634, 1.259, 4.056], [3.634, 3.776, 4.056], [1.454, 5.035, 4.056], [5.814, 0.0, 4.056], [5.814, 2.518, 4.056], [3.634, 6.294, 4.056], [-0.009, -0.009, 6.096], [-0.002, 2.49, 6.116], [-2.179, 3.771, 6.127], [-2.193, 6.28, 6.11], [2.178, 1.25, 6.164], [0.003, 5.02, 6.114], [4.353, -0.018, 6.116], [4.345, 2.501, 6.11], [2.16, 3.752, 6.117], [2.159, 6.271, 6.125], [6.533, 1.256, 6.112], [4.359, 5.018, 6.088], [-3.681, 6.262, 8.14], [0.705, 1.191, 8.175], [-1.484, 2.466, 8.17], [-1.483, 5.057, 8.149], [2.891, 0.029, 8.194], [0.72, 3.724, 8.157], [0.79, 6.237, 8.248], [5.089, 1.237, 8.15], [2.873, 2.453, 8.229], [2.878, 5.036, 8.142], [7.243, -0.024, 8.148], [5.178, 3.783, 8.172], [-2.358, 9.431, 10.939], [3.59, 0.985, 12.729], [4.72, -0.01, 10.406], [0.643, 6.133, 12.636], [3.223, 8.67, 10.438], [3.701, 4.627, 11.837], [2.554, 6.285, 10.228], [9.482, 4.172, 10.722], [4.741, 2.524, 10.319], [6.777, 6.044, 12.646], [5.134, 6.673, 10.733], [6.728, 4.248, 10.532], [12.407, 3.795, 9.41], [-0.772, 6.356, 9.522], [5.533, 5.105, 11.657], [1.915, 5.192, 11.722], [9.409, 0.86, 10.14], [-0.569, 3.339, 9.763], [1.523, 8.822, 11.087], [8.047, 6.937, 13.579], [-0.943, 10.152, 11.883]], "held_atoms": [0, 1, 2, 3, 4, 5, 6, 7, 8, 9, 10, 11, 12, 13, 14, 15, 16, 17, 18, 19, 20, 21, 22, 23], "kicked_atoms": [67], "direction_of_the_kick": [0, 0, 1], "moves_of_over_0.2_Å_by_the_end_of_the_trial_at_7.035_eV": {"Cu 49": [0.03, -0.33, 0.21], "Cu 51": [-0.2, 0.18, 0.21], "Cu 57": [0.19, 0.2, 0.21], "O 67": [-0.05, 0.0, 2.95], "O 68": [0.02, -0.19, 0.16]}}, "run_times": ["r²SCAN relaxation in VASP (69 atoms): 3,368 s on 32 vCPUs (Intel Xeon).", "single point in VASP (r²SCAN), 7 runs (68 to 69 atoms): 601 to 2,192 s each on 32 vCPUs (AMD EPYC).", "single points of a free atom or molecule in VASP, in several spin states (r²SCAN) (1 atoms): 37 s on 16 vCPUs (AMD EPYC).", "a leg of a r²SCAN trajectory in VASP, 12 runs (69 atoms): 3,218 to 8,254 s each on 32 vCPUs (AMD EPYC, Intel Xeon).", "single points in VASP (r²SCAN, r²SCAN+rVV10, PBEsol, RPBE), 2 runs (68 to 69 atoms): 418 to 506 s each on 32 vCPUs (AMD EPYC, Intel Xeon).", "single points of a free atom or molecule in VASP, in several spin states (r²SCAN, r²SCAN+rVV10, PBEsol, RPBE) (1 atoms): 45 s on 16 vCPUs (AMD EPYC).", "r²SCAN single point in VASP, with Bader's charges by critic2 (69 atoms): 434 s on 32 vCPUs (AMD EPYC)."]}